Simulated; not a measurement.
{"formula": "Sm2TiO5", "space_group": "Pnma", "property": "Bader charges", "method": {"name": "r²SCAN, with Bader's analysis of the density", "program": "our DFT code", "known_error": "In our tests on ten compounds of lanthanides with 4f in the core, our DFT code's charge on the lanthanide was 0.03 to 0.08 e higher than VASP's, and no other element's differed by more."}, "notes": ["Sites are numbered by element in the order of the structure's list, and are given only where an element's atoms differ by 0.05 e or more.", "A Bader charge is not an oxidation state: in a salt it's usually smaller, and in an alloy it also counts how the atoms share the space.", "Our own script averages the atoms' charges, and gives any maximum of the density on a bond between two like atoms of a non-metal or metalloid to those atoms.", "The remaining notes are on the crystal's structure and ground state.", "Sm is calculated as trivalent, with its 4f electrons held in the core, so their moment and levels are left out. Its PAW file is pslibrary's, regenerated with an added f projector that was set by agreement with VASP.", "Sm's empty 4f level may really lie below the conduction band, and narrow the gap.", "The gap in r²SCAN is usually too narrow, unless a real 4f level lies inside it."], "caution": "The crystal's structure or ground state is in some doubt; see the notes after the results.", "values": {"mean_charges_e": {"Sm": 2.22, "Ti": 2.27, "O": -1.34}, "charges_of_unlike_sites_e": {"O1": -1.27, "O2": -1.34, "O3": -1.34, "O4": -1.32, "O5": -1.45}, "mean_basin_volumes_Å3": {"Sm": 15.4, "Ti": 7.7, "O": 15.1}}, "structure": {"cell": {"a": 10.581, "b": 3.78, "c": 11.397}, "sites": [["Sm", "4c", 0.1096, 0.25, 0.2215], ["Sm", "4c", 0.1375, 0.25, 0.5557], ["Ti", "4c", 0.1789, 0.25, 0.8778], ["O", "4c", 0.0156, 0.25, 0.8434], ["O", "4c", 0.2232, 0.25, 0.0384], ["O", "4c", 0.2621, 0.25, 0.7298], ["O", "4c", 0.2646, 0.25, 0.3805], ["O", "4c", 0.4921, 0.25, 0.1044]], "relaxed_in": "r²SCAN", "starting_structure": "a calculated one from the Materials Project"}, "ground_state": {"method": "r²SCAN", "program": "our DFT code", "energy_above_hull_meV_per_atom": 0, "magnetic_order_without_4f_moments": "none"}, "notes_on_the_results": {"notes": ["The remaining notes are on the crystal's structure and ground state.", "Learned potentials relaxed some other structures of this formula and put them higher, and DFT didn't calculate them, so one may still be lower."]}, "run_times": {"this_property": ["Our DFT code, r²SCAN single point with Bader charges (32 atoms, 90 k-points): 22 s on 16 vCPUs (AMD EPYC)."]}}